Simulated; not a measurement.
{"formula": "Co2Ge3S3", "space_group": "R-3", "property": "surface energy and band edges", "of": {"face": "(0 1 -1 2)", "terminations": ["half a plane of S, with Ge at 0.08 Å beneath it as cut", "half a plane of S, with Ge2S2 at 0.80 Å beneath it as cut"]}, "method": {"name": "r²SCAN on a slab", "program": "dft", "known_error": "In our r²SCAN tests on ten faces, ionisation energies were 0.8 eV too low on average and up to 1.7 (MgO and ZnO), and seven faces' affinities 0.4 eV off on average and up to 1.2; the surface energy is untested."}, "notes": ["The slab has no spin, so any moment that Co would take up at the face is left out.", "The band edges given are the crystal's own.", "Broken Ge–S bonds may be left dangling, and a face that rebonds can have a far lower energy and other band edges.", "The surface stress is rough: in our test on one face of a metal, it went from 0.8 to 1.9 N/m with the mesh and the thickness.", "The cut leaves half of one plane on each side, and a face that ends in a whole plane can have very different values.", "The slab's two sides differ, so its energy and stress are their means, and any pair of numbers is in the order of the terminations.", "The slab is bare and stoichiometric. A learned potential (PET-OMat) chose its cut and starting positions, from which r²SCAN relaxed it, with its middle held. A reconstruction may have been missed."], "caution": "Some of these results are doubtful; see the notes after them.", "structure": {"cell": {"a": 11.304, "c": 13.877}, "sites": [["Co", "6c", 0, 0, 0.2447], ["Co", "18f", 0.0004, 0.4981, 0.7563], ["Ge", "18f", 0.0109, 0.8376, 0.3396], ["Ge", "18f", 0.0602, 0.4557, 0.6057], ["S", "18f", 0.0189, 0.8381, 0.8345], ["S", "18f", 0.0538, 0.4529, 0.1002]], "relaxed_in": "r²SCAN", "starting_structure": "a calculated one from the Materials Project", "slab": {"atoms": 192, "thickness_A": 17.0, "surface_cell": {"a": 11.3, "b": 16.0, "gamma": 90.0}}}, "values": {"mean_surface_energy_J_per_m2": 1.28, "ionisation_energy_eV": [4.71, 4.87], "electron_affinity_eV": [3.97, 4.13], "work_function_eV": [4.73, 4.89], "mean_tensile_surface_stress_averaged_over_directions_N_per_m": 0.0, "outer_atoms_move_out_from_slab_middle_A": [{"S": -0.21}, {"S": -0.09}]}, "ground_state": {"method": "r²SCAN", "program": "dft", "energy_above_hull_meV_per_atom": 0, "magnetic_order": "none"}, "notes_on_the_results": {"notes": ["The slab has next to no gap, because its faces have states of their own or charge passes between them. Moments or a larger reconstruction could open a gap and lower the energy.", "HSE06 wasn't run on this slab, and so gives no band edges, but it gives the crystal a gap of 1.19 eV. If this gap lies between the filled and the empty d levels of Co, HSE06 may overstate it, since in pyrite it sets such levels over 1 eV farther apart than GW does (Zhang and Jiang, 2021, Front. Chem. 9, 747972).", "The cut breaks 5.5 Co–S (2.23 to 2.27 Å), 4.4 Co–Ge (2.30 to 2.32 Å) and 3.3 Ge–S (2.37 to 2.56 Å) bonds per nm², for the two new faces together.", "Another cut of this face gives 1.27 J/m², as the mean of its two sides.", "The remaining notes are on the crystal's structure and ground state.", "At its size, the gap in r²SCAN is typically 20 to 40% too narrow, by our tests, and can be under half the real one."]}, "run_times": {"this_property": ["The learned potential PET-OMat, first guess at the structure, which DFT may not use (32 atoms): 10 s on 4 vCPUs (Intel Xeon).", "The learned potential PET-OMat, screening and relaxations of candidate slabs, 4 runs: from 2.1 min (at most 128 atoms, 1 face) to 7.5 min (at most 128 atoms, 13 faces) on 16 vCPUs (AMD EPYC), summing to 15 min.", "r²SCAN single point, 38 runs: from 20 s (32 atoms, 80 k-points) to 17 min (192 atoms, 20 k-points, cell with vacuum) on 16 vCPUs (AMD EPYC), summing to 2.4 h.", "r²SCAN relaxation in a fixed cell, 14 runs (cell with vacuum): from 61 s (64 atoms, 6 k-points, 7 steps) to 8.1 min (128 atoms, 12 k-points, 5 steps) on 16 vCPUs (AMD EPYC), summing to 47 min.", "r²SCAN relaxation in a fixed cell, 2 runs (192 atoms, 12 k-points, cell with vacuum, 7 steps): 8.6 to 9.3 min each on 32 vCPUs (AMD EPYC).", "r²SCAN single point with band energies, 6 runs: from 6 s (32 atoms, 54 k-points, bands at 1 k-point) to 24 min (192 atoms, 20 k-points, bands at 14 k-points, cell with vacuum) on 16 vCPUs (AMD EPYC), summing to 63 min.", "r²SCAN single point with band energies (32 atoms, 32 k-points, bands at 1 k-point): 18 s on 4 vCPUs (AMD EPYC).", "HSE06 single point with band energies (32 atoms, 32 k-points, bands at 1 k-point): 50 s on 32 vCPUs (AMD EPYC).", "HSE06 single point (32 atoms, 32 k-points): 4.5 min on 16 vCPUs (AMD EPYC).", "HSE06 single point, 4 runs (64 atoms, cell with vacuum): from 5.3 min to 7.2 min (both of those: 6 k-points) on 16 vCPUs (AMD EPYC), summing to 26 min.", "Together these used 89 vCPU-hours.", "These runs were for 6 cuts of its faces together."]}}